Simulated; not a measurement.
{"formula": "Fe2CoGa", "space_group": "F-43m", "property": "relaxed structure and ground state", "method": {"name": "r²SCAN", "program": "VASP 6.6.1", "in_general": "The crystal is relaxed with density functional theory in VASP, a plane-wave PAW code, using r²SCAN, a meta-GGA functional, with spin. DFT starts from a learned potential's guess (PET-MAD or PET-OMat) where that lies near the starting structure, and from the starting structure too where the guess goes far. A few collinear magnetic orders are tried wherever a moment survives, and the relaxation keeps the starting symmetry unless such an order lowers it. All this is at 0 K, for perfectly ordered crystals, without zero-point energy, spin–orbit coupling, a Hubbard U or long-range dispersion forces. VASP gives the energies, forces and stresses, and our own optimiser moves the atoms and the cell, with the stress corrected for the finite cutoff.", "caveats": ["In our tests r²SCAN made most magnetic metals' net moments too large, a few by over half. A weak moment can be several times too large, and even a large one may not be real.", "r²SCAN puts the magnetic metals Cr, Fe and Co too low in energy beside many of their compounds, so one that has been made can seem unstable, most of all where that element is among its competing phases. In our tests, the formation energies of CoSb, Co₂P, Zr₂Co, HfCo₂, FeGe, FeSi and Cr₃Si lay about 0.1 to 0.2 eV per atom above measured ones, but those of Pt's alloys with Cr or Fe (CrPt₃, FePt, FePt₃ and Fe₃Pt) lay about as far below."]}, "notes": ["r²SCAN puts the magnetic metals Cr, Fe and Co too low in energy beside many of their compounds, so one that has been made can seem unstable, most of all where that element is among its competing phases. In our tests, the formation energies of CoSb, Co₂P, Zr₂Co, HfCo₂, FeGe, FeSi and Cr₃Si lay about 0.1 to 0.2 eV per atom above measured ones, but those of Pt's alloys with Cr or Fe (CrPt₃, FePt, FePt₃ and Fe₃Pt) lay about as far below.", "In our tests r²SCAN made most magnetic metals' net moments too large, a few by over half. A weak moment can be several times too large, and even a large one may not be real."], "values": {"volume_Å3_per_atom": 11.73, "density_g_per_cm3": 8.51, "formation_energy_eV_per_atom": -0.119, "cohesive_energy_eV_per_atom": 4.34, "band_gap_eV": 0.0, "magnetic_order": "ferromagnetic", "net_spin_moment_μB_per_formula_unit": 6.43, "largest_atomic_spin_moment_μB": 2.79}, "structure": {"cell": {"a": 5.726}, "sites": [["Fe", "4a", 0, 0, 0], ["Fe", "4c", 0.25, 0.25, 0.25], ["Co", "4b", 0.5, 0.5, 0.5], ["Ga", "4d", 0.75, 0.75, 0.75]], "relaxed_in": "r²SCAN", "starting_structure": "a calculated one from the Materials Project", "before_relaxation": {"space_group": "F-43m", "cell": {"a": 5.711}, "sites": [["Fe", "4a", 0, 0, 0], ["Fe", "4c", 0.25, 0.25, 0.25], ["Co", "4b", 0.5, 0.5, 0.5], ["Ga", "4d", 0.75, 0.75, 0.75]]}}, "notes_on_the_results": {"notes": ["Relaxed Fe₂CoGa: space group F-43m, 4 atoms in the primitive cell, 11.73 Å³ per atom, 8.51 g/cm³", "Neighbours: Fe1 has 4 Fe at 2.48 Å, 4 Ga at 2.48 Å and 6 Co at 2.86 Å. Fe2 has 4 Fe at 2.48 Å, 4 Co at 2.48 Å and 6 Ga at 2.86 Å. Co has 10 Fe (4 at 2.48 and 6 at 2.86 Å) and 4 Ga at 2.48 Å. Ga has 10 Fe (4 at 2.48 and 6 at 2.86 Å) and 4 Co at 2.48 Å.", "Formation energy: −0.119 eV per atom, from ferromagnetic bcc Fe (space group Im-3m), ferromagnetic fcc Co (space group Fm-3m, lower in r²SCAN than its usual form) and α-Ga (space group Cmce).", "Cohesive energy: 4.34 eV per atom, from free atoms. The elements' own are Fe 4.66, Co 4.70, Ga 2.84. These all leave out spin–orbit coupling, which usually lowers a free atom's energy more than a bound one's, and so would probably lower the crystal's cohesive energy by up to about 0.08 eV per atom.", "Magnetism: ferromagnetic, with a net moment of 6.43 μB per formula unit (μ₀M = 1.598 T). The moments within atomic spheres, whose radii are about 0.4 of each atom's shortest bond and so grow with it, are Fe1 2.52, Fe2 2.79, Co 1.55, Ga −0.08 μB.", "This is the lowest state found from 12 collinear starts. On the structure relaxed from parallel spins, rougher runs with fewer k-points give the states these energies in meV per Fe or Co atom, by the share of pairs that are opposed: parallel, 0; 1/4 of Fe1–Fe2 at 2.48 Å, 1/4 of Co–Fe2 at 2.48 Å and 1/3 of Co–Fe1 at 2.87 Å, +94; 1/4 of Fe1–Fe2 at 2.48 Å, 1/4 of Co–Fe2 at 2.48 Å and half of Co–Fe1 at 2.87 Å, +106. With each relaxed and with the full k-points, the best other state of short period lies 104 meV per Fe or Co atom higher. An order that turns over less often, as with two layers up and two down, or unevenly, as with one spin in four, lies closer to parallel spins, at +73 meV per Fe or Co atom with the full k-points, but isn't counted as the best other state. The list leaves out further states, from +171 up.", "Band gap (r²SCAN): none, so it is a metal. The density of states at the Fermi level, averaged over about 0.1 eV, is 0.69 per eV per atom. Its spin polarisation is 51%, in favour of the minority spin."]}, "run_times": {"this_calculation": ["The learned potential PET-OMat, first guess at the structure, which DFT may not use (4 atoms): 11 s on 4 vCPUs (AMD EPYC).", "VASP, r²SCAN single point, 12 runs (light settings): from 87 s (4 atoms, 5×5×5 k-mesh, spin-polarised) to 23 min (4 atoms, 8×8×8 k-mesh, spin-polarised) on 4 vCPUs, summing to 2.0 h.", "VASP, r²SCAN single point, 3 runs (spin-polarised): from 8.9 min (8 atoms, 500 k-points) to 2.3 h (16 atoms, 240 k-points) on 16 vCPUs (Intel Xeon), summing to 2.7 h.", "The learned potential PET-OMat, finite-difference Hessian to precondition DFT's relaxation, 5 runs: from 7 s (4 atoms) to 11 s (8 atoms) on 4 vCPUs, summing to 48 s.", "VASP, r²SCAN relaxation (4 atoms, 432 k-points, spin-polarised, 3 steps): 4.2 min on 4 vCPUs (Intel Xeon).", "VASP, r²SCAN relaxation, 4 runs (spin-polarised): from 6.5 min (4 atoms, 13×13×13 k-mesh, 3 steps) to 95 min (16 atoms, 108 k-points, 5 steps) on 16 vCPUs, summing to 2.6 h.", "VASP, r²SCAN single point with band energies (4 atoms, 13×13×13 k-mesh, bands at 96 k-points, spin-polarised): 2.6 min on 16 vCPUs (Intel Xeon).", "Together these used 95 vCPU-hours."]}}